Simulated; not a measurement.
{"formula": "GeSiSe3", "space_group": "C2/m", "property": "Seebeck coefficient against doping and temperature", "of": {"carriers": "electrons"}, "method": {"name": "Boltzmann equation at a constant relaxation time, on r²SCAN's bands with spin–orbit coupling and without rVV10", "program": "The DFT code and BoltzTraP2 26.3.1", "known_error": "In our only tests with gaps over 1 eV in r²SCAN, on three oxides and TiCoSb, whose gaps reach 2.2 eV, it fell short of all 14 measured coefficients, typically by a third. Our checks add no k-points between the lines that a note describes, so a value can occasionally be off by several times what they show, above all where many bands cross near an edge, as in a supercell."}, "notes": ["Each mass is that of one parabolic band with as many electrons and the same conductivity or Seebeck coefficient. Those are of the electrons alone, and count the undoped crystal's own among them.", "While one sign of carrier conducts, the coefficient depends on how the relaxation time changes with energy, and not on its length. The second set of values has scattering in proportion to the density of states, which in doped crystals missed measurements by more, nearly always falling short, and sometimes had the wrong sign.", "Doping only moves the Fermi level in the static crystal's bands, which is crude at 10²¹ per cm³. Phonon drag and polarons are left out, and whether the crystal can be so doped or so heated isn't calculated."], "caution": "Some of these results are doubtful; see the notes after them.", "structure": {"cell": {"a": 11.943, "b": 3.627, "c": 11.646, "beta": 91.08}, "sites": [["Ge", "4i", 0.101, 0, 0.1245], ["Si", "4i", 0.3911, 0, 0.296], ["Se", "4i", 0.1478, 0, 0.5868], ["Se", "4i", 0.312, 0, 0.1205], ["Se", "4i", 0.4155, 0, 0.7193]], "relaxed_in": "r²SCAN+rVV10", "starting_structure": "a calculated one from the Alexandria database"}, "values": {"net_doping_per_cm3": [1e+18, 1e+19, 1e+20, 1e+21], "seebeck_coefficient_microvolt_per_K": {"300 K": [-430, -236, -78, -39], "600 K": [-518, -322, -144, -75], "900 K": [-569, -385, -203, -104]}, "seebeck_coefficient_with_scattering_by_density_of_states_microvolt_per_K": {"300 K": [-389, -198, -51, 21], "600 K": [-470, -274, -96, 18], "900 K": [-513, -320, -133, 3]}, "seebeck_coefficient_by_axis_microvolt_per_K": {"best conducting": {"300 K": [-433, -240, -81, -38], "600 K": [-522, -326, -147, -71], "900 K": [-570, -389, -206, -100]}, "second": {"300 K": [-422, -228, -70, -31], "600 K": [-504, -308, -130, -69], "900 K": [-560, -366, -183, -100]}, "third": {"300 K": [-430, -233, -71, -83], "600 K": [-521, -325, -160, -133], "900 K": [-610, -419, -248, -154]}}, "conductivity_over_relaxation_time_1e18_per_ohm_m_s": {"300 K": [0.075, 0.75, 6.8, 49], "600 K": [0.07, 0.69, 6.5, 47], "900 K": [0.065, 0.63, 6.0, 44]}, "conductivity_over_relaxation_time_by_axis_1e18_per_ohm_m_s": {"best conducting": {"300 K": [0.16, 1.6, 15, 120], "600 K": [0.15, 1.5, 14, 110], "900 K": [0.14, 1.4, 13, 100]}, "second": {"300 K": [0.059, 0.58, 4.7, 22], "600 K": [0.05, 0.5, 4.3, 23], "900 K": [0.044, 0.42, 3.8, 22]}, "third": {"300 K": [0.0085, 0.085, 0.67, 7.5], "600 K": [0.0077, 0.076, 0.7, 8.8], "900 K": [0.0077, 0.075, 0.75, 9.0]}}, "undoped_seebeck_coefficient_microvolt_per_K": {"600 K": -405, "900 K": -288}, "undoped_seebeck_coefficient_with_scattering_by_density_of_states_microvolt_per_K": {"600 K": -811, "900 K": -526}, "undoped_seebeck_coefficient_by_axis_microvolt_per_K": {"best conducting": {"600 K": -282, "900 K": -201}, "second": {"600 K": -864, "900 K": -633}, "third": {"600 K": -778, "900 K": -628}}, "undoped_conductivity_over_relaxation_time_1e18_per_ohm_m_s": {"600 K": 0.00022, "900 K": 0.012}, "undoped_conductivity_over_relaxation_time_by_axis_1e18_per_ohm_m_s": {"best conducting": {"600 K": 0.00052, "900 K": 0.029}, "second": {"600 K": 0.00012, "900 K": 0.0062}, "third": {"600 K": 2e-05, "900 K": 0.0011}}, "undoped_carriers_of_each_sign_per_cm3": {"600 K": 2200000000000000.0, "900 K": 1.4e+17}, "fermi_level_above_the_conduction_band_bottom_eV": {"300 K": [-0.07, 0.0, 0.12, 0.45], "600 K": [-0.19, -0.06, 0.1, 0.42], "900 K": [-0.33, -0.15, 0.06, 0.38]}, "conductivity_mass_in_electron_masses": {"300 K": [0.37, 0.38, 0.41, 0.57], "600 K": [0.4, 0.41, 0.43, 0.6], "900 K": [0.44, 0.45, 0.47, 0.64]}, "seebeck_mass_in_electron_masses": {"300 K": [0.61, 0.61, 0.58, 1.3], "600 K": [0.6, 0.61, 0.62, 1.3], "900 K": [0.66, 0.67, 0.71, 1.3]}, "highest_power_factor_over_relaxation_time_1e10_W_per_m_K2_s": {"300 K": 7.6, "600 K": 26, "900 K": 47}, "doping_at_that_power_factor_per_cm3": {"300 K": 1e+21, "600 K": 1e+21, "900 K": 1e+21}, "seebeck_coefficient_at_that_power_factor_microvolt_per_K": {"300 K": -39, "600 K": -75, "900 K": -104}, "with_a_coefficient_of_at_least_100_microvolt_per_K": {"highest_power_factor_over_relaxation_time_1e10_W_per_m_K2_s": {"300 K": 5.1, "600 K": 14}, "doping_at_that_power_factor_per_cm3": {"300 K": 3e+19, "600 K": 2e+20}, "seebeck_coefficient_at_that_power_factor_microvolt_per_K": {"300 K": -148, "600 K": -101}}, "gap_of_these_bands_eV": 1.08}, "ground_state": {"method": "r²SCAN+rVV10", "program": "dft", "energy_above_hull_meV_per_atom": 63, "magnetic_order": "none"}, "notes_on_the_results": {"notes": ["The undoped crystal's own electrons and holes change the coefficient by 10 μV/K or more up to 10¹⁸ per cm³ at 900 K, and the second set's often at heavier doping and lower temperature too. Those values hang on the gap, and on giving electrons and holes the same relaxation time. r²SCAN usually makes a gap too narrow. HSE06 gives these bands a gap of 1.55 eV.", "The bands have a gap of 1.08 eV, against a gap of 1.09 eV without spin–orbit coupling.", "Within 0.3 eV of their bottom, the conduction bands have minima at the zone-boundary point k = (1, 0, −0.5) (one valley) and at the zone-boundary point k = (1, 0, 0) (one valley, 0.14 eV higher). Here k is in the reciprocal axes of the conventional cell. Valleys with a barrier of under 15 meV between them count as one. Where two bands cross, the interpolation can make the crossing look like a valley.", "The sums count the calculated bands' states within 1.2 eV of the band edges, with BoltzTraP2's limit on the Fermi function's argument (fd._FD_XMAX) set to 60. For the second set, our script finds the mean squared velocity at each energy in bins of 0.005 meV, on up to eight randomly shifted k-meshes.", "BoltzTraP2 interpolated the bands from 839 k-points that symmetry leaves distinct, and misses further points near the edges by about 1 meV. The crystal's lattice planes lie up to 11.6 Å apart, so each k-point near a band edge was put on a line of 16 across the zone, at right angles to those planes. As a check, the sums were repeated with lines of half as many, and with a Fourier series that is smoother from one line to the next, each time with other random shifts. That changes the given tables of Seebeck coefficients and conductivities by 3% or less, with a coefficient's size taken as at least 86 μV/K and at most 500.", "The undoped values hang on the gap, and the coefficient above all on the assumption that electrons and holes have the same relaxation time. At 600 K they hold only for a perfect crystal, since a real one's defects can outnumber so few carriers. At 300 K so few carriers cross the gap that they aren't given.", "The values without an axis are for grains of all orientations side by side. In so low a symmetry the axes are the conductivity's principal ones, which are found anew at each doping and temperature. It can conduct under 5% as well along the third as it does at best, so the coefficient there is of little use, and a few carriers of the other sign can set it.", "The highest power factor is sought among the dopings of 10¹⁷ to 10²¹ per cm³ that give the coefficient the carriers' own sign, and leave the Fermi level within 0.5 eV of the gap. At 300, 600 and 900 K it is still rising at one of those limits. At 300 and 600 K its coefficient is under 100 μV/K in size, so the carriers' own conduction of heat would leave a poor thermoelectric.", "The remaining notes are on the crystal's structure and ground state.", "At its size, the gap in r²SCAN+rVV10 is typically 20 to 40% too narrow, by our tests, and can be under half the real one."]}, "run_times": {"this_property": ["r²SCAN single point, 2 runs (10 atoms): 9 s (48 k-points) and 18 s (160 k-points) on 4 vCPUs (Intel Xeon 6975P-C).", "r²SCAN single point with band energies, 3 runs (10 atoms, 48 k-points): from 9 s (bands at 10 k-points) to 17 s (bands at 31 k-points) on 4 vCPUs (Intel Xeon), summing to 42 s.", "r²SCAN+SOC single point with band energies, 3 runs (10 atoms, 48 k-points): from 25 s (bands at 80 k-points) to 61 s (bands at 134 k-points) on 16 vCPUs, summing to 2.0 min.", "r²SCAN+SOC single point with band energies, 3 runs (10 atoms, 48 k-points): from 43 s to 6.5 min (both of those: bands at 202 k-points) on 16 vCPUs (Intel Xeon), summing to 9.1 min.", "BoltzTraP2, band interpolation and Boltzmann transport, 3 runs (10 atoms, 9 bands): from 14 s (426 irreducible k-points) to 20 s (839 irreducible k-points) on 4 vCPUs (AMD EPYC), summing to 50 s.", "BoltzTraP2, band interpolation and search for valleys (10 atoms, 9 bands, 240 irreducible k-points): 4 s on 4 vCPUs (AMD EPYC).", "Together these used 3.1 vCPU-hours."]}}